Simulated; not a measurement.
{"formula": "VCu4Zn5", "space_group": "P4/mmm", "property": "electric field gradients and quadrupole couplings", "method": {"name": "r²SCAN", "program": "dft", "known_error": "In our tests on 74 crystals, none a known magnet or with a U, 83 quadrupole couplings lay typically 10% from the measured ones, but small ones can be far off, and in four salts with nearly degenerate d orbitals Fe's Mössbauer splittings were mostly 1.6 to 3 times too large."}, "notes": ["The gradients are for atoms at rest. Vzz is the tensor's principal value of largest size. A coupling is the size of eQVzz/h, for the isotope's tabulated quadrupole moment Q (Stone, IAEA, INDC(NDS)-0833, 2021). A site's number counts its element's sites in the structure's order.", "The gradients are those of the magnetic state, whose order, uneven filling of the orbitals or slight distortion can give a site a gradient or an asymmetry that the structure's symmetry forbids. Where it makes a site's atoms differ, the largest is given. An NQR line leaves out the hyperfine field of that order, which would split it."], "caution": "Some of these results are doubtful; see the notes after them.", "structure": {"cell": {"a": 2.681, "c": 17.712}, "sites": [["V", "1a", 0, 0, 0], ["Cu", "2g", 0, 0, 0.2083], ["Cu", "2g", 0, 0, 0.4023], ["Zn", "1d", 0.5, 0.5, 0.5], ["Zn", "2h", 0.5, 0.5, 0.1106], ["Zn", "2h", 0.5, 0.5, 0.3051]], "relaxed_in": "r²SCAN", "starting_structure": "a calculated one from the Alexandria database"}, "values": {"sites": {"V": {"Vzz_1e21_V_per_m2": null}, "Cu1": {"Vzz_1e21_V_per_m2": 1.62, "asymmetry": 0.0, "Vzz_axis": "along c", "isotope": "63Cu", "quadrupole_coupling_size_MHz": 8.59, "highest_NQR_line_MHz": 4.3}, "Cu2": {"Vzz_1e21_V_per_m2": 1.6, "asymmetry": 0.0, "Vzz_axis": "along c", "isotope": "63Cu", "quadrupole_coupling_size_MHz": 8.52, "highest_NQR_line_MHz": 4.26}, "Zn1": {"Vzz_1e21_V_per_m2": -0.71, "asymmetry": 0.0, "isotope": "67Zn", "quadrupole_coupling_size_MHz": 2.1, "highest_NQR_line_MHz": 0.63}, "Zn2": {"Vzz_1e21_V_per_m2": -2.24, "asymmetry": 0.0, "isotope": "67Zn", "quadrupole_coupling_size_MHz": 6.62, "highest_NQR_line_MHz": 1.99}, "Zn3": {"Vzz_1e21_V_per_m2": -0.15, "asymmetry": 0.0, "isotope": "67Zn", "quadrupole_coupling_size_MHz": 0.439, "highest_NQR_line_MHz": 0.132}}}, "ground_state": {"method": "r²SCAN", "program": "dft", "energy_above_hull_meV_per_atom": 5, "magnetic_order": "antiferromagnetic"}, "notes_on_the_results": {"notes": ["In 10²¹ V/m², Vzz comes out as +0.11 (asymmetry 0.00) at V. That isn't given as a value, since it changes much with the k-points.", "By Löwdin's projections, Cu1's d orbitals hold 9.82 electrons, and dxy + dx²−y² − (dxz + dyz)/2 − dz² is 0.00, with z along the axis of Vzz; Cu2's d orbitals hold 9.82 electrons, and dxy + dx²−y² − (dxz + dyz)/2 − dz² is 0.00, with z along the axis of Vzz. These counts move charge from anions to cations, so they compare only between sites with like neighbours, and to about 0.03 electron. A positive imbalance makes Vzz more positive, but uneven p orbitals, which aren't counted, often outweigh it.", "At Zn1, Zn2 and Zn3, a coarser mesh of k-points may change the gradient by up to a quarter, or by 0.04 × 10²¹ V/m² where it is small.", "The remaining notes are on the crystal's structure and ground state.", "Only some starts reach its moments, and DFT often gives such a metal moments that the real one lacks, so this one's may not be real."]}, "run_times": {"this_property": ["r²SCAN single point with electric field gradients, 2 runs (20 atoms, spin-polarised): 32 s (324 k-points) and 49 s (864 k-points) on 16 vCPUs (AMD EPYC).", "r²SCAN single point (20 atoms, 507 k-points, spin-polarised): 44 s on 16 vCPUs (AMD EPYC).", "Together these used 33 vCPU-minutes."]}}